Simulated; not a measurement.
{"material": "amorphous In₅₂Sn₄₈ oxide", "family": "amorphous oxide semiconductors", "design": {"base": "In", "second": "Sn", "second_percent": 48, "third": null, "third_percent": 0, "fourth": null, "fourth_percent": 0}, "nominal_atomic_percent": {"In": 18.98, "O": 63.5, "Sn": 17.52}, "method": "One cell of this glass, which learned potentials quenched from the melt and DFT then relaxed. One cell's values scatter about the glass's. Springs kept the hot anions from pairing. So fast a quench leaves more disorder than a real glass has, and the composition may really crystallise or unmix. VASP then calculated the cells in r²SCAN+rVV10 at one k-point, without spin. A cell counts as relaxed if no force is over 0.15 eV/Å. A learned potential proposes how the ions follow a strain or a field, and directions in which it slides are pinned. That can leave one cell's modulus a fifth too high. The moduli are Voigt's averages, an upper bound. Neighbours are counted within 1.32 times the cation's usual distance to its three nearest anions, and their means are over the cations. The mean bond length averages each kind of bond's median. The formation energy is from the elements' crystals and molecules, whose runs had their own cutoff and k-meshes, with no correction. The electrons' responses are plain r²SCAN's. The spectrum is of independent electrons on a finer mesh, with the empty bands raised by HSE06's shift. Tauc's line is fitted where α is 30,000 to 200,000 per cm, and no gap is given where it ends well below the cells' lowest transitions. The index is at 633 nm, from ε∞ in a finite field, with that spectrum's dispersion.", "check_against_measurements": {"summary": "Against measurements on dense films and bulk glasses of oxides and oxynitrides, this method's mean error, and its root-mean-square error in a change, were: density 1% low and 5% (45 cases); Young's modulus 18% low and 21% (29 cases); index 1% high and 3% (34 cases); dielectric constant κ 3% low and 37% (76 cases); Tauc gap 13% low and 23% (31 cases, and 1 with no value). Over amorphous materials of all sorts, they were 1% high and 2% for 50 bond lengths, and 1% high and 13% for 53 coordination numbers. No formation energy or thermal conductivity was compared.", "properties": {"density": {"bar": "met", "least_change_taken_as_resolved": "12%"}, "Young's modulus": {"bar": "missed, with an error in a change of 21% (23% among films), against a bar of 11% and 64% for predicting no change", "least_change_taken_as_resolved": "26%"}, "refractive index": {"bar": "missed, with an error in a change of 4.1% among films, against a bar of 3.5% and 19% for predicting no change", "least_change_taken_as_resolved": "7%"}, "dielectric constant κ": {"bar": "missed, with an error in a change of 37% (45% among films), against a bar of 15% and 90% for predicting no change", "least_change_taken_as_resolved": "57%"}, "mean bond length": {"bar": "missed, with an error in a change of 2.7% among films, against a bar of 2% and 22% for predicting no change", "least_change_taken_as_resolved": "4%"}, "mean coordination number": {"bar": "missed, with an error in a change of 13% (15% among films), against a bar of 10% and 69% for predicting no change", "least_change_taken_as_resolved": "17%"}}}, "atoms_in_the_cell": {"In": 20, "O": 66, "Sn": 18}, "density_g_per_cm3": 6.677, "youngs_modulus_gpa": 107.483, "mean_coordination": 5.684, "mean_bond_length_angstrom": 2.108, "formation_energy_ev_per_atom": -1.761, "bulk_modulus_gpa": 106.994, "shear_modulus_gpa": 40.329, "failures": [], "structure_from_the_learned_potential": {"cubic_cell_side_angstrom": 11.111, "positions_angstrom": {"In": [[6.276, 1.818, 2.905], [3.015, 1.27, 9.664], [9.741, 1.704, 7.225], [2.879, 10.444, 6.936], [9.852, 5.242, 6.439], [10.617, 6.658, 2.288], [4.067, 6.323, 0.009], [7.94, 8.424, 3.502], [7.255, 6.364, 8.635], [6.003, 1.199, 8.253], [3.613, 2.436, 5.482], [2.794, 9.629, 0.478], [5.525, 9.15, 8.747], [0.845, 4.094, 3.916], [6.275, 3.555, 10.973], [0.992, 1.114, 1.612], [4.68, 4.175, 8.162], [4.044, 10.794, 3.324], [2.183, 7.395, 8.773], [9.342, 3.604, 1.239]], "O": [[6.594, 10.4, 7.46], [2.958, 4.057, 4.233], [1.39, 9.469, 5.522], [0.624, 4.613, 5.925], [1.154, 6.282, 3.509], [9.752, 10.032, 7.922], [4.983, 2.65, 9.56], [10.321, 3.671, 7.881], [7.972, 1.658, 8.268], [10.919, 5.243, 0.528], [5.216, 3.023, 1.51], [10.476, 1.086, 9.123], [5.501, 2.434, 6.566], [10.924, 2.451, 0.497], [3.643, 7.523, 4.828], [8.001, 9.603, 1.723], [0.048, 2.156, 4.057], [10.652, 7.261, 5.707], [9.23, 6.796, 7.893], [0.236, 8.183, 9.041], [6.502, 3.711, 4.047], [4.438, 10.748, 5.436], [1.818, 10.594, 8.891], [8.632, 5.856, 10.28], [0.701, 10.192, 0.469], [6.818, 0.136, 10.26], [8.455, 6.824, 2.224], [8.673, 2.776, 5.681], [5.953, 5.608, 10.499], [2.785, 0.708, 0.499], [10.195, 8.571, 3.165], [0.925, 5.523, 9.216], [4.172, 0.312, 8.295], [10.081, 0.316, 5.595], [5.929, 9.22, 3.851], [1.972, 0.061, 3.122], [8.33, 2.212, 2.502], [8.155, 2.719, 10.863], [10.381, 0.165, 2.742], [8.103, 5.429, 5.443], [5.041, 5.064, 6.221], [4.669, 9.604, 10.581], [8.117, 8.987, 5.506], [3.512, 8.969, 2.37], [10.325, 7.822, 0.517], [3.933, 6.067, 8.735], [5.56, 0.077, 1.885], [5.845, 7.867, 1.301], [2.199, 6.629, 6.774], [6.08, 7.569, 7.395], [4.267, 1.811, 3.618], [9.828, 4.712, 3.098], [2.001, 1.052, 6.004], [1.717, 3.28, 2.016], [4.188, 5.889, 2.141], [6.91, 4.403, 8.023], [6.474, 6.717, 3.855], [2.556, 7.671, 10.814], [2.952, 3.392, 7.256], [1.675, 2.888, 9.494], [7.45, 4.734, 1.408], [9.446, 10.414, 10.747], [7.074, 8.133, 10.085], [3.661, 8.619, 7.712], [3.143, 4.458, 0.255], [7.306, 0.587, 4.44]], "Sn": [[6.847, 3.865, 6.039], [1.238, 3.905, 0.056], [9.564, 8.51, 6.789], [9.179, 1.46, 4.114], [8.633, 1.001, 10.031], [10.445, 6.622, 10.008], [1.182, 4.004, 7.812], [4.793, 7.56, 3.127], [3.67, 3.895, 2.355], [0.761, 0.199, 4.657], [7.709, 5.19, 3.403], [6.33, 9.883, 0.594], [4.306, 6.856, 6.67], [1.504, 7.472, 5.085], [6.416, 10.248, 5.514], [10.036, 9.676, 1.465], [11.078, 10.236, 9.475], [7.339, 6.704, 0.511]]}}, "structure_relaxed_by_dft": {"cubic_cell_side_angstrom": 11.093, "positions_angstrom": {"In": [[6.274, 1.797, 2.844], [3.051, 1.272, 9.662], [9.749, 1.678, 7.204], [2.847, 10.44, 6.93], [9.831, 5.232, 6.453], [10.606, 6.653, 2.295], [4.055, 6.32, 0.031], [7.915, 8.425, 3.507], [7.228, 6.358, 8.622], [6.012, 1.193, 8.249], [3.611, 2.389, 5.466], [2.781, 9.607, 0.477], [5.459, 9.174, 8.715], [0.846, 4.085, 3.913], [6.271, 3.575, 10.923], [0.999, 1.108, 1.602], [4.656, 4.163, 8.146], [4.043, 10.764, 3.294], [2.169, 7.387, 8.758], [9.333, 3.616, 1.229]], "O": [[6.603, 10.375, 7.444], [2.953, 4.034, 4.249], [1.38, 9.45, 5.509], [0.619, 4.603, 5.919], [1.17, 6.271, 3.494], [9.803, 10.051, 7.873], [4.968, 2.634, 9.541], [10.303, 3.653, 7.876], [7.981, 1.65, 8.239], [10.915, 5.244, 0.53], [5.22, 3.021, 1.472], [10.481, 1.096, 9.116], [5.494, 2.406, 6.549], [10.906, 2.447, 0.491], [3.632, 7.514, 4.826], [7.992, 9.58, 1.727], [0.046, 2.153, 4.069], [10.631, 7.242, 5.697], [9.2, 6.815, 7.889], [0.231, 8.184, 9.046], [6.493, 3.687, 4.03], [4.413, 10.775, 5.426], [1.828, 10.583, 8.889], [8.612, 5.863, 10.261], [0.699, 10.173, 0.471], [6.805, 0.168, 10.243], [8.452, 6.821, 2.247], [8.656, 2.754, 5.67], [5.952, 5.638, 10.464], [2.797, 0.704, 0.509], [10.204, 8.571, 3.172], [0.909, 5.515, 9.189], [4.192, 0.268, 8.291], [10.047, 0.292, 5.57], [5.889, 9.198, 3.862], [1.978, 0.07, 3.126], [8.329, 2.208, 2.473], [8.151, 2.743, 10.831], [10.358, 0.177, 2.724], [8.084, 5.412, 5.445], [5.038, 5.056, 6.208], [4.643, 9.562, 10.565], [8.094, 8.982, 5.503], [3.473, 8.928, 2.37], [10.288, 7.816, 0.522], [3.922, 6.061, 8.718], [5.558, 0.043, 1.849], [5.812, 7.831, 1.316], [2.184, 6.601, 6.763], [6.059, 7.573, 7.404], [4.263, 1.817, 3.573], [9.816, 4.698, 3.103], [1.962, 1.054, 6.003], [1.728, 3.259, 2.011], [4.175, 5.847, 2.159], [6.892, 4.389, 8.02], [6.455, 6.7, 3.864], [2.528, 7.647, 10.805], [2.95, 3.352, 7.244], [1.684, 2.874, 9.477], [7.43, 4.744, 1.406], [9.423, 10.408, 10.731], [7.089, 8.206, 10.15], [3.629, 8.61, 7.68], [3.143, 4.452, 0.239], [7.294, 0.571, 4.399]], "Sn": [[6.838, 3.839, 6.03], [1.245, 3.892, 0.054], [9.552, 8.511, 6.769], [9.161, 1.464, 4.098], [8.632, 1.021, 10.016], [10.43, 6.62, 9.999], [1.186, 3.993, 7.798], [4.772, 7.531, 3.128], [3.683, 3.85, 2.379], [0.745, 0.189, 4.642], [7.697, 5.18, 3.408], [6.345, 9.834, 0.548], [4.292, 6.842, 6.661], [1.498, 7.456, 5.077], [6.39, 10.251, 5.503], [10.02, 9.665, 1.467], [11.069, 10.234, 9.474], [7.336, 6.71, 0.529]]}}, "run_times": ["melt and quench on the learned potential PET-MAD-S 1.6, 6 runs (96 to 104 atoms): 10,281 to 15,500 s each on 4 vCPUs (AMD EPYC).", "r²SCAN+rVV10 relaxation in VASP, 6 runs (96 to 104 atoms): 571 to 4,094 s each on 16 vCPUs (AMD EPYC, Intel Xeon).", "r²SCAN response to a field in VASP, 4 runs (96 to 104 atoms): 1,465 to 2,745 s each on 16 vCPUs (AMD EPYC, Intel Xeon).", "r²SCAN+rVV10 force constants in VASP, 4 runs (96 to 104 atoms): 973 to 1,683 s each on 16 vCPUs (AMD EPYC, Intel Xeon).", "r²SCAN+rVV10 elastic constants in VASP, 6 runs (96 to 104 atoms): 1,242 to 2,320 s each on 16 vCPUs (AMD EPYC, Intel Xeon).", "HSE06 levels in VASP, 4 runs (96 to 104 atoms): 245 to 487 s each on 16 vCPUs (Intel Xeon).", "r²SCAN optical spectrum in VASP, 4 runs (96 to 104 atoms): 1,109 to 2,953 s each on 16 vCPUs (AMD EPYC, Intel Xeon)."]}